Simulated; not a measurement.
{"formula": "CaIn2O4", "space_group": "Fd-3m", "property": "phonon spectrum", "method": {"name": "harmonic phonons by finite displacements in r²SCAN", "program": "The DFT code for the forces and phonopy 4.13 for the interpolation, with our own scripts for the force constants and sums", "known_error": "In our tests of r²SCAN on insulators without moments, the highest optical frequency at Γ, without any longitudinal shift, was typically 1.3% from the measured one (91 crystals) and the entropy at 298 K 1.2% (62), with nine in ten within about 6 and 4%, but one soft polar mode was 30% too low."}, "notes": ["The force constants are from frozen waves at 6 distinct wavevectors, on a superlattice that is at least 18 Å across.", "The LO–TO splitting is from Born charges and ε∞ found by perturbation theory with r²SCAN.", "The sums over the modes are given whether or not the crystal survives to each temperature, and leave out anharmonicity and thermal expansion.", "An instability between the calculated wavevectors could be missed, as could a weak one to a uniform strain.", "The Debye temperature is that of a Debye spectrum with the same mean frequency, and can lie far from the usual one, which rests on the sound waves.", "The dispersion's lines are in the reciprocal axes of the conventional cell, and run from Γ up to the wave that doubles the primitive cell. A point with * is interpolated, which is least sure for the lowest branches, and can make a real mode imaginary. At ζ = 0 the longitudinal modes have their shift for that direction.", "The remaining notes are on the crystal's structure and ground state.", "The gap in r²SCAN is typically 20 to 30% too narrow, by our tests."], "caution": "The crystal's structure or ground state is in some doubt; see the notes after the results.", "values": {"has_imaginary_modes": false, "highest_frequency_cm-1": 600, "optical_frequencies_at_gamma_cm-1": [94, 94, 94, 152, 152, 152, 163, 163, 211, 211, 211, 274, 274, 274, 275, 275, 275, 288, 310, 310, 348, 348, 348, 354, 354, 354, 429, 429, 429, 454, 454, 476, 476, 476, 510, 510, 510, 572, 598], "frequencies_at_zone_boundary_cm-1": {"L": [60, 60, 90, 102, 102, 135, 135, 145, 169, 169, 189, 203, 221, 221, 239, 261, 261, 272, 281, 281, 301, 332, 332, 337, 355, 355, 376, 376, 410, 436, 436, 442, 442, 474, 474, 484, 504, 504, 540, 544, 581, 600], "X": [72, 72, 103, 103, 136, 136, 150, 150, 160, 160, 193, 193, 213, 213, 237, 237, 261, 261, 286, 286, 323, 323, 336, 336, 356, 356, 399, 399, 416, 416, 449, 449, 472, 472, 474, 474, 503, 503, 539, 539, 585, 585]}, "dispersion_cm-1": {"(ζ, 0, 0)": {"ζ = 0": [0, 0, 0, 94, 94, 94, 152, 152, 152, 163, 163, 211, 211, 211, 274, 274, 274, 275, 275, 279, 288, 310, 310, 348, 348, 354, 354, 354, 429, 429, 429, 436, 454, 454, 476, 476, 510, 510, 510, 572, 588, 598], "ζ = 1/2": [55, 55, 96, 96, 96, 109, 143, 156, 163, 163, 174, 194, 194, 235, 253, 269, 269, 272, 278, 296, 296, 298, 345, 346, 346, 355, 355, 378, 432, 439, 439, 444, 451, 452, 474, 474, 508, 508, 522, 571, 573, 598], "ζ = 1": [72, 72, 103, 103, 136, 136, 150, 150, 160, 160, 193, 193, 213, 213, 237, 237, 261, 261, 286, 286, 323, 323, 336, 336, 356, 356, 399, 399, 416, 416, 449, 449, 472, 472, 474, 474, 503, 503, 539, 539, 585, 585]}, "(ζ, ζ, 0)": {"ζ = 0": [0, 0, 0, 94, 94, 94, 152, 152, 152, 163, 163, 211, 211, 211, 274, 274, 274, 275, 275, 279, 288, 310, 310, 348, 348, 354, 354, 354, 429, 429, 429, 436, 454, 454, 476, 476, 510, 510, 510, 572, 588, 598], "ζ = 1/2": [53, 82, 100, 101, 103, 132, 137, 141, 156, 166, 189, 198, 217, 243, 246, 247, 252, 273, 284, 298, 299, 315, 334, 337, 352, 356, 378, 384, 423, 433, 435, 438, 444, 474, 477, 486, 497, 504, 531, 565, 572, 597], "ζ = 1": [72, 72, 103, 103, 136, 136, 150, 150, 160, 160, 193, 193, 213, 213, 237, 237, 261, 261, 286, 286, 323, 323, 336, 336, 356, 356, 399, 399, 416, 416, 449, 449, 472, 472, 474, 474, 503, 503, 539, 539, 585, 585]}, "(ζ, ζ, ζ)": {"ζ = 0": [0, 0, 0, 94, 94, 94, 152, 152, 152, 163, 163, 211, 211, 211, 274, 274, 274, 275, 275, 279, 288, 310, 310, 348, 348, 354, 354, 354, 429, 429, 429, 436, 454, 454, 476, 476, 510, 510, 510, 572, 588, 598], "ζ = 1/4*": [38, 38, 92, 93, 103, 103, 146, 146, 158, 158, 174, 203, 220, 220, 264, 266, 266, 279, 279, 282, 286, 323, 323, 347, 349, 349, 366, 366, 413, 433, 433, 449, 449, 465, 474, 474, 508, 508, 518, 568, 582, 600], "ζ = 1/2": [60, 60, 90, 102, 102, 135, 135, 145, 169, 169, 189, 203, 221, 221, 239, 261, 261, 272, 281, 281, 301, 332, 332, 337, 355, 355, 376, 376, 410, 436, 436, 442, 442, 474, 474, 484, 504, 504, 540, 544, 581, 600]}}, "density_of_states": {"bin_width_cm-1": 40, "percent_of_modes": [0, 4, 8, 8, 8, 7, 9, 8, 11, 4, 8, 9, 7, 4, 6, 0]}, "mean_frequency_cm-1": 315, "mean_frequency_by_element_cm-1": {"Ca": 239, "In": 172, "O": 406}, "debye_temperature_of_the_mean_frequency_K": 605, "widest_gap_cm-1": 0, "zero_point_energy_meV_per_atom": 58.6, "vibrational_free_energy_meV_per_atom": {"50 K": 58, "100 K": 57, "200 K": 47, "298 K": 30, "600 K": -62, "1000 K": -241}, "vibrational_entropy_J_per_K_mol_atoms": {"50 K": 1.4, "100 K": 5.0, "200 K": 13.5, "298 K": 20.9, "600 K": 36.4, "1000 K": 48.7}, "isochoric_heat_capacity_J_per_K_mol_atoms": {"50 K": 3.0, "100 K": 8.3, "200 K": 16.4, "298 K": 20.2, "600 K": 23.6, "1000 K": 24.4}, "isochoric_specific_heat_at_298_K_J_per_g_K": 0.423, "mean_on_site_force_constant_N_per_m": {"Ca": 159, "In": 261, "O": 168}, "rms_displacement_along_one_axis_at_298_K_Å": {"Ca": 0.081, "In": 0.072, "O": 0.083}, "rms_displacement_along_one_axis_at_0_K_Å": {"Ca": 0.046, "In": 0.034, "O": 0.055}}, "structure": {"origin_choice": 2, "cell": {"a": 9.28}, "sites": [["Ca", "8a", 0.125, 0.125, 0.125], ["In", "16d", 0.5, 0.5, 0.5], ["O", "32e", 0.264, 0.264, 0.264]], "relaxed_in": "r²SCAN", "starting_structure": "a calculated one from the Materials Project"}, "ground_state": {"method": "r²SCAN", "program": "dft", "energy_above_hull_meV_per_atom": 16, "magnetic_order": "none"}, "notes_on_the_results": {"notes": ["The optical frequencies at Γ are without the shift of the longitudinal modes, which takes none above the highest.", "The zone's boundary is listed only where a wave doubles the cell. The softest mode there has 76% of its kinetic energy on In and 18% on O, and moves the atoms mostly across the wavevector.", "The spectrum has no gap wider than 6 cm⁻¹.", "The remaining notes are on the crystal's structure and ground state.", "The crystal lies 16 meV per atom above another structure of this formula, one built by analogy with a form of SrIn₂O₄, in space group Pnma."]}, "run_times": {"this_property": ["r²SCAN single point, 5 runs (14 atoms, 4×4×4 k-mesh): 8 to 20 s each on 4 vCPUs (AMD EPYC), summing to 71 s.", "r²SCAN single point, 24 runs: from 9 s (28 atoms, 32 k-points) to 47 s (56 atoms, 16 k-points) on 16 vCPUs, summing to 7.7 min.", "r²SCAN DFPT permittivity and Born charges with their ground state (14 atoms, 4×4×4 k-mesh, further k-points of its own for the field's response): 9 s on 16 vCPUs (AMD EPYC).", "phonopy, phonon spectrum and thermal properties from given force constants (14 atoms): 4 s on 4 vCPUs (AMD EPYC).", "phonopy, phonon density of states from given force constants (14 atoms): 4 s on 4 vCPUs (AMD EPYC).", "phonopy, phonon dispersion from given force constants (14 atoms): 3 s on 4 vCPUs (AMD EPYC).", "Together these used 2.2 vCPU-hours."]}}